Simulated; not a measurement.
{"formula": "AgS2Cl", "space_group": "C2/m", "property": "band gap", "method": {"name": "HSE06, without phonons or spin–orbit coupling, but for the values that name the coupling", "program": "dft", "known_error": "In our tests on 80 compounds of Cu or Ag, HSE06 missed the measured gap by 0.35 eV on average, and was usually too narrow."}, "notes": ["HSE06's band edges were sought on its k-mesh, at points where the ground state's bands lie at or near their edges, and where its own levels pointed to a narrower gap. So a place that symmetry doesn't fix is usually taken from those bands, and is only rough.", "Coordinates of k are in the reciprocal axes of the conventional cell."], "structure": {"cell": {"a": 13.352, "b": 3.919, "c": 7.434, "beta": 113.02}, "sites": [["Ag", "2a", 0, 0, 0], ["Ag", "2d", 0, 0.5, 0.5], ["S", "4i", 0.1568, 0, 0.5321], ["S", "4i", 0.1881, 0, 0.3025], ["Cl", "4i", 0.411, 0, 0.1398]], "relaxed_in": "r²SCAN+rVV10", "starting_structure": "a calculated one from the Alexandria database"}, "values": {"band_gap_eV": 0.88, "gap_type": "indirect", "valence_top_at": "zone-boundary point k = (1, 0, 0)", "conduction_bottom_at": "zone-boundary point k = (0, 0, 0.5)", "least_direct_gap_eV": 1.1, "least_direct_gap_at": "near k = (0.5, 0, 0.3)", "band_gap_with_spin_orbit_eV": 0.87}, "ground_state": {"method": "r²SCAN+rVV10", "program": "dft", "energy_above_hull_meV_per_atom": 37, "band_gap_eV": 0.53, "magnetic_order": "none"}, "notes_on_the_results": {"notes": ["The gap with spin–orbit coupling is HSE06's, less the 0.01 eV that the coupling takes from the gap in r²SCAN on this structure.", "The remaining notes are on the crystal's structure and ground state.", "The crystal's relaxation began in space group P-1 with 8 atoms in the primitive cell, and ended within 0.03 Å of the higher symmetry of space group C2/m."]}, "run_times": {"this_property": ["HSE06 single point with band energies (8 atoms, 96 k-points, bands at 7 k-points): 35 s on 16 vCPUs (Intel Xeon).", "HSE06 single point (8 atoms, 96 k-points): 26 s on 16 vCPUs (AMD EPYC).", "r²SCAN single point (8 atoms, 72 k-points): 16 s on 4 vCPUs (Intel Xeon).", "r²SCAN single point (8 atoms, 240 k-points): 9 s on 16 vCPUs (Intel Xeon).", "r²SCAN single point with band energies (8 atoms, 160 k-points, bands at 371 k-points): 12 s on 16 vCPUs (Intel Xeon).", "r²SCAN single point with band energies, 2 runs (8 atoms, 160 k-points): 9 s (bands at 15 k-points) and 10 s (bands at 30 k-points) on 4 vCPUs (Intel Xeon).", "r²SCAN+SOC single point with band energies (8 atoms, 96 k-points, with a search for the band edges over many further k-points): 16 s on 16 vCPUs (Intel Xeon).", "Together these used 28 vCPU-minutes.", "Of these, the runs added for a study of the band edges with spin–orbit coupling (methods run: r²SCAN, r²SCAN+SOC) used 12 vCPU-minutes.", "A calculation may also rest on runs that weren't added for it."]}}